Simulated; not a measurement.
{"formula": "Ni5RhPt4", "space_group": "P4/mmm", "property": "magnetocrystalline anisotropy and orbital moments", "method": {"name": "r²SCAN with spin–orbit coupling, in the projected form, by second variation, summed by tetrahedra", "program": "dft", "known_error": "On 20 ferromagnetic metals in our tests, given their measured structures and orders, it had the measured easy direction for 16 and the anisotropy constant within a factor of two for 10, but another order can reverse its sign. r²SCAN has no unique form for spins that can tilt. On 60 random magnets with small cells, in the DFT code but with smearing, older PAW data and coarser k-meshes, the spin–orbit part in its multicollinear form, which we trust less, differed from the projected form's by a median of 21%, and had the other sign for 6. In the projected form, second variation came within 10% of self-consistent runs for 56 of the 58 of those that had both."}, "notes": ["The anisotropy field is 2K/M, the magnetic hardness is √(K/μ₀M²), and the bound on the energy product is for a coercivity as large as that field.", "With so heavy an element, second variation can be a third off a self-consistent result.", "The anisotropy is for 0 K, and includes the dipolar energy. We haven't tested the orbital moments against measurements.", "An element's sites are numbered as they come in the structure.", "The remaining notes are on the crystal's structure and ground state.", "The magnetic orders were compared without spin–orbit coupling, which is strong on Rh, and can change which is lowest.", "r²SCAN can give a metal moments that are too large, or that the real one lacks, and can choose the wrong order."], "structure": {"cell": {"a": 2.694, "c": 17.907}, "sites": [["Ni", "1a", 0, 0, 0], ["Ni", "2g", 0, 0, 0.201], ["Ni", "2g", 0, 0, 0.4029], ["Rh", "1d", 0.5, 0.5, 0.5], ["Pt", "2h", 0.5, 0.5, 0.1008], ["Pt", "2h", 0.5, 0.5, 0.3009]], "relaxed_in": "r²SCAN", "starting_structure": "a calculated one from the Alexandria database"}, "values": {"anisotropy_constant_MJ_per_m3": 2.62, "anisotropy_energy_meV_per_magnetic_atom": 0.35, "easy_axis": "c", "direction_is_clear_of_the_k_point_error": true, "anisotropy_field_T": 10, "magnetic_hardness_parameter": 2.8, "bound_on_the_energy_product_kJ_per_m3": 83, "spin_magnetisation_T": 0.65, "orbital_moments_μB": {"spins along c": {"Ni1": 0.059, "Ni2": 0.037, "Ni3": 0.077, "Rh": 0.071, "Pt1": 0.089, "Pt2": 0.086}, "spins along a": {"Ni1": 0.017, "Ni2": 0.015, "Ni3": 0.044, "Rh": 0.075, "Pt1": 0.114, "Pt2": 0.112}}}, "ground_state": {"method": "r²SCAN", "program": "dft", "energy_above_hull_meV_per_atom": 14, "magnetic_order": "ferromagnetic"}, "notes_on_the_results": {"notes": ["Spin–orbit coupling is added to the collinear state by second variation. In r²SCAN the spin moments within atomic spheres are Ni1 0.98, Ni2 1.02, Ni3 1.03, Rh 1.02, Pt1 0.40, Pt2 0.37 μB. The magnetic atoms are taken to be those of Ni1, Ni2, Ni3 and Rh.", "The easy axis is c. Spins at right angles to it, along a, cost 0.355 meV per magnetic atom more, so K = 2.62 MJ/m³, to within about 0.17 from the k-points and how they are summed.", "In meV per magnetic atom, the energy along a less that along c is made of +0.350 from spin–orbit coupling in second variation with smearing, +0.007 from removing the smearing and −0.002 from the dipolar fields between the atoms (without a sample's shape). Half the change in each element's spin–orbit energy is Ni +0.219, Rh +0.078, Pt +0.105. That splits what two elements cause together equally between them, and would add up to the first part if second order were exact.", "Orbital moments are means over a site's atoms, projected on orthogonalised (Löwdin) atomic orbitals, in second variation, and positive where parallel to the atom's spin.", "The dipolar part is summed over the spin density of the run without spin–orbit coupling. It leaves out each atom's field on itself, taking an atom to be all the points that lie nearest to it.", "In its projected form, r²SCAN sees the spin density only along the direction that is being tested, so a tilt of the spins away from that direction has no exchange field.", "The finest k-mesh has 10,800 points. The directions' energies are summed on it by tetrahedra, which have no smearing but converge more slowly with the k-mesh. The density, the spin and orbital moments and the elements' shares have a Gaussian smearing of 0.1 eV. The PAW data and the cutoff, of 627 eV, are the defaults of the DFT code."]}, "run_times": {"this_property": ["r²SCAN single point (10 atoms, 400 k-points, spin-polarised): 1.9 min on 4 vCPUs (Intel Xeon).", "NumPy and SciPy, dipolar sum over the spin density: 13 s on 4 vCPUs (Intel Xeon).", "r²SCAN single point with force-theorem magnetic anisotropy, continued from the converged state, 2 runs (10 atoms, 400 k-points, spin-polarised): 16 min (3,200-point k-mesh for the non-self-consistent bands) and 26 min (10,800-point k-mesh for the non-self-consistent bands) on 4 vCPUs (Intel Xeon).", "Together these used 3.0 vCPU-hours."]}}